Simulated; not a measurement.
{"property": "migration barrier, by several methods", "host": "ZnTe", "host_structure": "zinc-blende", "defect": "interstitial Ni", "charge": 0, "unpaired_electrons": 0, "definition": "The highest point of the lowest path that was found on which the guest can travel without end in at least one direction, counted from the defect's lowest form (a form is a relaxed local minimum), at a fixed charge and spin. As for diffusion in equilibrium, the path needn't pass through that form, though a guest that starts there has to get out of it first. The guest may take a host atom's site while that atom stays beside it (within 3.3 Å for the lowest form, unless the path has a lower one, and about 4.7 Å on the way, or 0.3 Å more in the larger cell). It leaves out the energy to form the defect, and any trapping at others. That path is r²SCAN's, for travel in all three dimensions. A rough first look in r²SCAN tried the charges +2, +1 and 0. This one was taken as the lowest of those over part of the gap. It needn't be the stable one at a given Fermi level.", "in_every_method": "The structures are r²SCAN's, in fixed supercells on the host's r²SCAN lattice, and the other methods' values are at those. A method shares the doubts of those that it builds on. There is no zero-point, thermal or spin–orbit term, and the two functionals have no added dispersion term. The values are for supercells with no spin polarisation, and a state with opposite moments on two parts of the defect can be lower.", "check_against_measurements": "Only the two functionals were set against measurements of anything like this defect. The search can miss a lower form or path, which no later method would mend, and a measured barrier can include trapping or be along a harder direction.", "methods": [{"method": "r²SCAN", "program": "dft", "how": "Plane-wave PAW DFT, on the host's r²SCAN lattice, with the supercell fixed and all atoms free. Forms were relaxed from many starts and joined by climbing-image elastic bands, in r²SCAN at 420 eV, in 64 sites with 2×2×2 k-points. The search then went on from its low forms and hops in 128 sites with one mean-value k-point. In all it took 54 relaxations and 21 bands in r²SCAN. r²SCAN's barrier is from single points on the deciding structures, at 520 eV with 2×2×2 k-points. Those runs were made earlier, and aren't among the times below.", "known_error": "It missed 10 loosely measured barriers of interstitials, most in nitrides, by 0.43 eV on average (at worst 1.15 too low).", "barrier_eV": 0.4}, {"method": "HSE06", "program": "dft", "how": "r²SCAN's value, plus the change from r²SCAN to HSE06 in self-consistent single points, in 64 sites at 520 eV with 2×2×2 k-points.", "known_error": "With its own structures it did about as well as r²SCAN on those.", "barrier_eV": 0.4}, {"method": "RPA+ on r²SCAN's orbitals", "program": "dft", "how": "r²SCAN's value, plus the change from r²SCAN to exact exchange with random-phase correlation and a local short-range correction, evaluated once on r²SCAN's orbitals. That is for the whole cell of 64 sites at 500 eV, without the cores' correlation, at the one k-point (½, ½, 0).", "known_error": "It wasn't checked on this sort of defect, and was no nearer than r²SCAN to other guests' measured barriers. Another k-point moved its change by up to 0.24 eV in a test with a small gap, and by 0.03 or less in four others.", "barrier_eV": 0.4, "each_run_with_its_scf": ["52.5 minutes on 32 vCPUs, with 30 GiB", "41.7 minutes on 32 vCPUs, with 30 GiB"]}, {"method": "RPA+ on HSE06's orbitals", "program": "dft", "how": "HSE06's value, plus the change from HSE06 to exact exchange with random-phase correlation and a local short-range correction, evaluated once on HSE06's orbitals. That is for the whole cell of 64 sites at 500 eV, without the cores' correlation, at the one k-point (½, ½, 0).", "known_error": "It wasn't checked on this sort of defect, and was no nearer than r²SCAN to other guests' measured barriers. Other k-points moved its change by up to 0.05 eV in five hops in Si and Ge.", "barrier_eV": 0.4, "each_run_with_its_scf": ["48.1 minutes on 32 vCPUs, with 39 GiB", "53.7 minutes on 32 vCPUs, with 39 GiB"]}, {"method": "CCSD(T) embedded in RPA+", "program": "dft", "how": "The value in RPA+ on HSE06's orbitals, plus the change when coupled cluster with singles, doubles and perturbative triples replaces it for a region around the defect, in the same cell and at the same k-point. It keeps about 8 to 11 virtual natural orbitals for each occupied one, with an MP2 correction for more. The rest of the crystal stays in RPA+.", "known_error": "It wasn't checked on this sort of defect, and was no nearer than r²SCAN to other guests' measured barriers. A larger region or more virtual orbitals moved it by up to 0.03 eV in five simple closed-shell hops.", "why_null": "It wasn't run, since a region of whole shells, with all the nearest neighbours of the atoms that change, would have over about 48 occupied orbitals, the limit that was set for these machines' memory.", "barrier_eV": null}], "structures": {"about": "r²SCAN's places in the smaller cell, in Å, of the atoms near the change, at the minimum and then at the saddle, where like atoms are paired by nearness. The saddle needn't lie beside the minimum, so the arrows needn't show a single hop, and an atom's periodic image may be nearer to the guest than the place that is shown.", "unit_cell_ang": [[6.114, 0.0, 0.0], [0.0, 6.114, 0.0], [0.0, 0.0, 6.114]], "supercell_ang": [[0.0, 0.0, 12.228], [12.228, 0.0, 0.0], [0.0, 12.228, 0.0]], "atoms": ["Ni 0.00 0.00 0.00 → -0.22 -1.16 -0.22", "Zn 0.70 -2.30 0.71 → 1.01 -2.59 1.01", "Zn 0.70 0.71 -2.31 → 0.66 0.67 -2.26", "Zn -2.31 0.71 0.71 → -2.27 0.67 0.67", "Te 2.33 -0.77 -0.77 → 2.25 -0.82 -0.76", "Te -0.78 -0.76 2.33 → -0.76 -0.82 2.26", "Te -0.77 2.34 -0.77 → -0.81 2.30 -0.81", "Te -0.81 -3.86 -0.81 → -0.77 -3.76 -0.76", "Zn -2.33 -2.32 -2.33 → -2.31 -2.26 -2.31"]}, "run_times": ["r²SCAN single point, in the DFT code, 2 runs (65 atoms): 44 to 45 s each on 16 vCPUs (AMD EPYC).", "HSE06 single point, in the DFT code, 2 runs (65 atoms): 213 to 258 s each on 16 vCPUs (AMD EPYC).", "RPA+ single point on r²SCAN's orbitals, in the DFT code, 2 runs (65 atoms): 2,502 to 3,150 s each on 32 vCPUs (AMD EPYC).", "RPA+ single point on HSE06's orbitals, in the DFT code, 2 runs (65 atoms): 2,891 to 3,224 s each on 32 vCPUs (AMD EPYC)."]}